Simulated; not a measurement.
{"series": "Core levels after a step on α-cristobalite SiO₂(101) with 4.9 single silanols per nm²: first a precursor of Mo binds at O–H and loses Cl as HCl; and in this step NH₃ replaces the grafted group's Cl with NH₂, releasing HCl", "what_changes": "the rest of the precursor", "about": "These values are gathered from the members' own records, and the series may have further members that aren't given here. A pair of members is compared in the methods that have both. The methods disagree on it if two put it in opposite orders, each by more than any stated margin, and it's otherwise too close to tell if one is within that margin. Signs are counted likewise. A percentage is null where the mean size is within the margin. Agreement between methods doesn't show that they're right.", "quantities": [{"quantity": "Mo 3d5/2 binding energy from the clean face's vacuum level, in eV", "methods_and_checks": ["Plane-wave PAW DFT in VASP 6.6.1, as the difference of total energies with and without a core hole, corrected on a surface for the hole's periodic images. Each functional takes the same structure, which r²SCAN+rVV10 in our DFT code relaxed, mostly from a learned potential's proposal. Each element's binding energies are tied to one measured line, so the functionals' agreement on their size shows little, and it's their changes between members that test them. The runs have a frozen core, and on our test molecules r²SCAN's 2p shifts of Al, Si, P and S were on average 6 to 7% larger than all-electron PySCF's, by up to 0.6 eV, and some metals' were off by as large a share or more. A small shift whose initial- and final-state parts nearly cancel can be off by a larger one. A member with unlike atoms of an element gives the sort that its note names. Unless the quantity names an element, that atom can be of another element from one member to the next, as the one that binds comes first. Outside metals each face has its own zero, its vacuum level, so a change of binding energy between faces includes that of their potentials, and spectra wouldn't show it as it stands. Members can differ in their site and coverage, and their own records have the known errors."], "members": [{"member": "MoCl₅", "note": "3d5/2 of Mo in Cl3H2MoN, bonded to N and 3 Cl, and to O of the surface; its own record has a doubt; its sort is unchecked against measurements", "r²SCAN": 238.13, "HSE06": 238.81, "PBEsol": 237.61}, {"member": "MoOCl₄", "note": "3d5/2 of Mo in Cl2H2MoNO, bonded to O, N and 2 Cl, and to O of the surface; its own record has a doubt; its sort is unchecked against measurements. Its energy was slow to settle, probably as electrons drifted into a level that the hole pulls down, so every functional's value may include some or all of that transfer.", "r²SCAN": 238.85, "HSE06": 239.56, "PBEsol": 238.31}], "agreement": {"margin": 0.1, "all methods": {"on_each_member's_sign": {"agree": 2, "disagree": 0}, "on_each_pair's_order": {"agree": 1, "disagree": 0}}, "HSE06 against r²SCAN": {"on_each_member's_sign": {"agree": 2, "disagree": 0}, "on_each_pair's_order": {"agree": 1, "disagree": 0}, "mean_difference": 0.695, "mean_absolute_difference_as_percent_of_the_mean_size": 0.3, "mean_absolute_difference_in_changes_between_members_as_percent_of_their_mean_size": 4.2}, "PBEsol against r²SCAN": {"on_each_member's_sign": {"agree": 2, "disagree": 0}, "on_each_pair's_order": {"agree": 1, "disagree": 0}, "mean_difference": -0.53, "mean_absolute_difference_as_percent_of_the_mean_size": 0.2, "mean_absolute_difference_in_changes_between_members_as_percent_of_their_mean_size": 2.8}}}, {"quantity": "Cl 2p3/2 binding energy from the clean face's vacuum level, in eV", "methods_and_checks": ["Plane-wave PAW DFT in VASP 6.6.1, as the difference of total energies with and without a core hole, corrected on a surface for the hole's periodic images. Each functional takes the same structure, which r²SCAN+rVV10 in our DFT code relaxed, mostly from a learned potential's proposal. Each element's binding energies are tied to one measured line, so the functionals' agreement on their size shows little, and it's their changes between members that test them. The runs have a frozen core, and on our test molecules r²SCAN's 2p shifts of Al, Si, P and S were on average 6 to 7% larger than all-electron PySCF's, by up to 0.6 eV, and some metals' were off by as large a share or more. A small shift whose initial- and final-state parts nearly cancel can be off by a larger one. A member with unlike atoms of an element gives the sort that its note names. Unless the quantity names an element, that atom can be of another element from one member to the next, as the one that binds comes first. Outside metals each face has its own zero, its vacuum level, so a change of binding energy between faces includes that of their potentials, and spectra wouldn't show it as it stands. Members can differ in their site and coverage, and their own records have the known errors."], "members": [{"member": "MoCl₅", "note": "2p3/2 of Cl in Cl3H2MoN, bonded to Mo; the mean of 1 at 204.54 and 2 at 205.11 in r²SCAN; its sort is unchecked against measurements", "r²SCAN": 204.92, "HSE06": 204.98, "PBEsol": 204.93}, {"member": "MoOCl₄", "note": "2p3/2 of Cl in Cl2H2MoNO, bonded to Mo; its sort is unchecked against measurements", "r²SCAN": 204.34, "HSE06": 204.42, "PBEsol": 204.39}], "agreement": {"margin": 0.1, "all methods": {"on_each_member's_sign": {"agree": 2, "disagree": 0}, "on_each_pair's_order": {"agree": 1, "disagree": 0}}, "HSE06 against r²SCAN": {"on_each_member's_sign": {"agree": 2, "disagree": 0}, "on_each_pair's_order": {"agree": 1, "disagree": 0}, "mean_difference": 0.07, "mean_absolute_difference_as_percent_of_the_mean_size": 0.0, "mean_absolute_difference_in_changes_between_members_as_percent_of_their_mean_size": 3.4}, "PBEsol against r²SCAN": {"on_each_member's_sign": {"agree": 2, "disagree": 0}, "on_each_pair's_order": {"agree": 1, "disagree": 0}, "mean_difference": 0.03, "mean_absolute_difference_as_percent_of_the_mean_size": 0.0, "mean_absolute_difference_in_changes_between_members_as_percent_of_their_mean_size": 6.9}}}, {"quantity": "N 1s binding energy from the clean face's vacuum level, in eV", "methods_and_checks": ["Plane-wave PAW DFT in VASP 6.6.1, as the difference of total energies with and without a core hole, corrected on a surface for the hole's periodic images. Each functional takes the same structure, which r²SCAN+rVV10 in our DFT code relaxed, mostly from a learned potential's proposal. Each element's binding energies are tied to one measured line, so the functionals' agreement on their size shows little, and it's their changes between members that test them. The runs have a frozen core, and on our test molecules r²SCAN's 2p shifts of Al, Si, P and S were on average 6 to 7% larger than all-electron PySCF's, by up to 0.6 eV, and some metals' were off by as large a share or more. A small shift whose initial- and final-state parts nearly cancel can be off by a larger one. A member with unlike atoms of an element gives the sort that its note names. Unless the quantity names an element, that atom can be of another element from one member to the next, as the one that binds comes first. Outside metals each face has its own zero, its vacuum level, so a change of binding energy between faces includes that of their potentials, and spectra wouldn't show it as it stands. Members can differ in their site and coverage, and their own records have the known errors."], "members": [{"member": "MoCl₅", "note": "1s of N in Cl3H2MoN, bonded to 2 H and Mo; its sort is unchecked against measurements", "r²SCAN": 404.45, "HSE06": 404.52, "PBEsol": 404.44}, {"member": "MoOCl₄", "note": "1s of N in Cl2H2MoNO, bonded to 2 H and Mo; its own record has a doubt; its sort is unchecked against measurements. Its energy was slow to settle, probably as electrons drifted into a level that the hole pulls down, so every functional's value may include some or all of that transfer.", "HSE06": 404.45}]}, {"quantity": "shift from the substrate's own line, of a surface atom that the species has changed, in eV", "methods_and_checks": ["Plane-wave PAW DFT in VASP 6.6.1, as the difference of total energies with and without a core hole, corrected on a surface for the hole's periodic images. Each functional takes the same structure, which r²SCAN+rVV10 in our DFT code relaxed, mostly from a learned potential's proposal. Each element's binding energies are tied to one measured line, so the functionals' agreement on their size shows little, and it's their changes between members that test them. The runs have a frozen core, and on our test molecules r²SCAN's 2p shifts of Al, Si, P and S were on average 6 to 7% larger than all-electron PySCF's, by up to 0.6 eV, and some metals' were off by as large a share or more. A small shift whose initial- and final-state parts nearly cancel can be off by a larger one. A member with unlike atoms of an element gives the sort that its note names. Unless the quantity names an element, that atom can be of another element from one member to the next, as the one that binds comes first. Outside metals each face has its own zero, its vacuum level, so a change of binding energy between faces includes that of their potentials, and spectra wouldn't show it as it stands. Members can differ in their site and coverage, and their own records have the known errors."], "members": [{"member": "MoCl₅", "note": "1s of surface O bonded to Si, and to Mo of the species; its sort is unchecked against measurements", "r²SCAN": 0.37, "HSE06": 0.39, "PBEsol": 0.4}, {"member": "MoOCl₄", "note": "1s of surface O bonded to Si, and to Mo of the species; its sort is unchecked against measurements", "r²SCAN": -0.66, "HSE06": -0.65, "PBEsol": -0.59}], "agreement": {"margin": 0.1, "all methods": {"on_each_member's_sign": {"agree": 2, "disagree": 0}, "on_each_pair's_order": {"agree": 1, "disagree": 0}}, "HSE06 against r²SCAN": {"on_each_member's_sign": {"agree": 2, "disagree": 0}, "on_each_pair's_order": {"agree": 1, "disagree": 0}, "mean_difference": 0.015, "mean_absolute_difference_as_percent_of_the_mean_size": 2.9, "mean_absolute_difference_in_changes_between_members_as_percent_of_their_mean_size": 1.0}, "PBEsol against r²SCAN": {"on_each_member's_sign": {"agree": 2, "disagree": 0}, "on_each_pair's_order": {"agree": 1, "disagree": 0}, "mean_difference": 0.05, "mean_absolute_difference_as_percent_of_the_mean_size": 9.7, "mean_absolute_difference_in_changes_between_members_as_percent_of_their_mean_size": 3.9}}}]}